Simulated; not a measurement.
{"formula": "Na2PdH2", "space_group": "I4/mmm", "property": "Seebeck coefficient against doping and temperature", "of": {"carriers": "holes"}, "method": {"name": "Boltzmann equation at a constant relaxation time, on HSE06's bands with spin–orbit coupling, as our own script fitted them to its levels and r²SCAN's", "program": "The DFT code and BoltzTraP2 26.3.1", "known_error": "In our tests on five undoped semimetals at 300 K, it had the wrong sign in two, and missed the measured coefficients by 8 to 79 μV/K, while it gave another, Fe₂VAl, a false gap of about 1 eV. In later tests with the DFT code on ScAs and WSi₂, whose bands overlap by over 1 eV, it had the right signs, and missed their small coefficients by up to 7 μV/K. Our only test on a doped crystal whose bands overlap by over 0.1 eV in r²SCAN was Cu₃SbSe₄, which is really a semiconductor, and there it missed measured coefficients by up to 370 μV/K."}, "notes": ["BoltzTraP2 interpolated the bands from 670 k-points that symmetry leaves distinct, and misses further points near the edges by about 1 meV.", "Each mass is that of one parabolic band with as many holes and the same conductivity or Seebeck coefficient. Those are of the holes alone, and count the undoped crystal's own among them.", "While one sign of carrier conducts, the coefficient depends on how the relaxation time changes with energy, and not on its length. The second set of values has scattering in proportion to the density of states, which in doped crystals missed measurements by more, nearly always falling short, and sometimes had the wrong sign. Among undoped semimetals it had the measured sign in CoSi, NbP, NbAs, TaAs and ScAs, but on r²SCAN's bands not in Fe₂VAl.", "Doping only moves the Fermi level in the static crystal's bands, which is crude at 10²¹ per cm³. Phonon drag and polarons are left out, and whether the crystal can be so doped or so heated isn't calculated."], "caution": "Some of these results are doubtful; see the notes after them.", "structure": {"cell": {"a": 3.541, "c": 11.252}, "sites": [["Na", "4e", 0, 0, 0.3602], ["Pd", "2a", 0, 0, 0], ["H", "4e", 0, 0, 0.1498]], "relaxed_in": "r²SCAN", "starting_structure": "a calculated one from the Materials Project"}, "values": {"net_doping_per_cm3": [1e+18, 1e+19, 1e+20, 1e+21], "seebeck_coefficient_microvolt_per_K": {"300 K": [-31, -31, -27, 13], "600 K": [-50, -49, -42, 26], "900 K": [-59, -59, -50, 34]}, "seebeck_coefficient_with_scattering_by_density_of_states_microvolt_per_K": {"300 K": [-9, -8, 0, 4], "600 K": [-20, -18, -4, 9], "900 K": [-26, -25, -13, 13]}, "seebeck_coefficient_by_axis_microvolt_per_K": {"a": {"300 K": [-30, -29, -25, 13], "600 K": [-48, -47, -40, 25], "900 K": [-57, -57, -48, 34]}, "c": {"300 K": [-63, -64, -77, 27], "600 K": [-102, -104, -116, 48], "900 K": [-122, -123, -132, 41]}}, "conductivity_over_relaxation_time_1e18_per_ohm_m_s": {"300 K": [43, 42, 38, 55], "600 K": [46, 45, 42, 55], "900 K": [51, 50, 47, 55]}, "conductivity_over_relaxation_time_by_axis_1e18_per_ohm_m_s": {"a": {"300 K": [62, 61, 56, 82], "600 K": [66, 66, 61, 82], "900 K": [74, 73, 69, 82]}, "c": {"300 K": [4.5, 4.4, 3.5, 1.5], "600 K": [4.5, 4.4, 3.6, 1.5], "900 K": [4.7, 4.7, 4.0, 1.6]}}, "undoped_seebeck_coefficient_microvolt_per_K": {"300 K": -31, "600 K": -50, "900 K": -59}, "undoped_seebeck_coefficient_with_scattering_by_density_of_states_microvolt_per_K": {"300 K": -9, "600 K": -20, "900 K": -26}, "undoped_seebeck_coefficient_by_axis_microvolt_per_K": {"a": {"300 K": -30, "600 K": -48, "900 K": -57}, "c": {"300 K": -63, "600 K": -102, "900 K": -122}}, "undoped_conductivity_over_relaxation_time_1e18_per_ohm_m_s": {"300 K": 43, "600 K": 46, "900 K": 51}, "undoped_conductivity_over_relaxation_time_by_axis_1e18_per_ohm_m_s": {"a": {"300 K": 62, "600 K": 66, "900 K": 74}, "c": {"300 K": 4.5, "600 K": 4.5, "900 K": 4.7}}, "undoped_carriers_of_each_sign_per_cm3": {"300 K": 1.8e+20, "600 K": 2.1e+20, "900 K": 2.5e+20}, "fermi_level_below_the_valence_band_top_eV": {"300 K": [0.11, 0.12, 0.14, 0.49], "600 K": [0.12, 0.12, 0.15, 0.48], "900 K": [0.13, 0.13, 0.16, 0.48]}, "conductivity_mass_in_electron_masses": {"300 K": [0.34, 0.34, 0.35, 0.51], "600 K": [0.36, 0.36, 0.37, 0.51], "900 K": [0.39, 0.39, 0.4, 0.52]}, "seebeck_mass_in_electron_masses": {"300 K": [0.65, 0.65, 0.61, 0.43], "600 K": [0.61, 0.61, 0.59, 0.44], "900 K": [0.57, 0.57, 0.56, 0.46]}, "highest_power_factor_over_relaxation_time_1e10_W_per_m_K2_s": {"300 K": 1.3, "600 K": 3.7, "900 K": 6.4}, "doping_at_that_power_factor_per_cm3": {"300 K": 6e+20, "600 K": 9e+20, "900 K": 1e+21}, "seebeck_coefficient_at_that_power_factor_microvolt_per_K": {"300 K": 18, "600 K": 27, "900 K": 34}, "overlap_of_these_bands_eV": 0.24}, "ground_state": {"method": "r²SCAN", "program": "dft", "energy_above_hull_meV_per_atom": 0, "magnetic_order": "none"}, "notes_on_the_results": {"notes": ["The bands are r²SCAN's, corrected by a fit to HSE06's own levels at 66 k-points. Near the edges the fit misses a point that is left out of it by about 1 meV, on average.", "The bands have an overlap of 0.24 eV, against an overlap of 0.32 eV in r²SCAN with spin–orbit coupling. A narrow gap or an overlap can change much with the method, and these results with it.", "Within 0.3 eV of their top, the valence bands have maxima at the zone-boundary point k = (0.5, 0.5, 0) (one valley). Here k is in the reciprocal axes of the conventional cell. Valleys with a barrier of under 15 meV between them count as one.", "If the real crystal has a gap, even HSE06 may leave it too narrow or closed, since the structure was relaxed without one, which can move the bonds that set it.", "The undoped crystal's own electrons and holes change the coefficient by 10 μV/K or more up to 10²⁰ per cm³ at 300 K, up to 10²⁰ at 600 K and up to 10²⁰ at 900 K, and the second set's often at heavier doping and lower temperature too. Those values, of which some even have their sign reversed, hang on the overlap, and on giving electrons and holes the same relaxation time.", "The undoped values hang on the overlap, and the coefficient above all on the assumption that electrons and holes have the same relaxation time.", "The values without an axis are for grains of all orientations side by side. It can conduct under 5% as well along c as it does at best, so the coefficient there is of little use, and a few carriers of the other sign can set it.", "The highest power factor is sought among the dopings of 10¹⁷ to 10²¹ per cm³ that give the coefficient the carriers' own sign, and leave the Fermi level within 0.5 eV of the overlap. At 900 K it is still rising at one of those limits. At 300, 600 and 900 K its coefficient is under 100 μV/K in size, so the carriers' own conduction of heat would leave a poor thermoelectric."]}, "run_times": {"this_property": ["r²SCAN+SOC single point with band energies, 6 runs (5 atoms, 800 k-points): from 4 s (bands at 20 k-points) to 10 s (bands at 260 k-points) on 16 vCPUs (AMD EPYC), summing to 45 s.", "r²SCAN+SOC single point with band energies (5 atoms, 800 k-points, bands at 3 k-points): 15 s on 4 vCPUs (AMD EPYC).", "Gaussian-process model of a hybrid's correction to the bands, 3 runs: 2 s each on 4 vCPUs (AMD EPYC), summing to 6 s.", "HSE06+SOC single point with band energies, 2 runs (5 atoms, 147 k-points, light settings): 19 s (bands at 26 k-points) and 20 s (bands at 20 k-points) on 16 vCPUs (AMD EPYC).", "BoltzTraP2, band interpolation and Boltzmann transport (5 atoms, 2 bands, 670 irreducible k-points): 34 s on 4 vCPUs (AMD EPYC).", "BoltzTraP2, band interpolation and search for valleys (5 atoms, 2 bands, 670 irreducible k-points): 31 s on 4 vCPUs (AMD EPYC).", "Together these used 28 vCPU-minutes."]}}